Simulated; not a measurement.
{"formula": "Co5Ir4", "space_group": "I4/mmm", "property": "optical response and colour of a metal", "method": {"name": "r²SCAN", "program": "dft", "known_error": "In our tests on 21 metals, its reflectance near 633 nm missed the measured one by 4 percentage points in the median, but by 19 to 28 in copper, TiN and AuAl₂, and in an earlier test by 38 in VN."}, "notes": ["The spectrum is that of independent particles, without local fields or spin–orbit coupling. The free electrons' damping isn't calculated, but taken as 0.1 eV. The transitions between bands are smeared by 0.1 eV, and their lifetimes, which would smooth peaks and dips, are left out.", "A reflectance is a flat surface's at normal incidence, and the colour is that of its mirror reflection in daylight. They and ε are means over polarisations. The film is free-standing and has that mean ε, and the sunlight is AM1.5G. The sphere is far smaller than the wavelength, and a value for a range is a mean over photon energy.", "These are the figures of the magnetic order that is given, and can change much with that order. The plasma energy and colour can be far off if the moments are false.", "The lowest plasmon is taken as the first energy at which ε₁ rises through zero with an ε₂ under 2, or under 5 if that zero is sharp.", "The remaining notes are on the crystal's structure and ground state.", "r²SCAN puts the magnetic metals Cr, Fe and Co too low in energy beside many of their compounds, so one that has been made can seem unstable, most of all where that element is among its competing phases.", "r²SCAN can give a metal moments that are too large, or that the real one lacks, and can choose the wrong order."], "structure": {"cell": {"a": 7.79, "c": 3.731}, "sites": [["Co", "2a", 0, 0, 0], ["Co", "8h", 0.3377, 0.3377, 0], ["Ir", "8i", 0.3245, 0, 0]], "relaxed_in": "r²SCAN", "starting_structure": "a calculated one from the Alexandria database"}, "values": {"unscreened_plasma_energy_of_free_electrons_eV": 5.69, "least_unscreened_plasma_energy_over_polarisations_eV": 5.54, "polarisation_of_plasmon_and_onset": "none, as they are those of the mean ε", "lowest_plasmon_eV": null, "interband_onset_eV": null, "reflectance_percent": {"450 nm": 66, "550 nm": 69, "633 nm": 72, "650 nm": 72}, "permittivity_at_633_nm": {"ε1": -17, "ε2": 32}, "interband_ε2": {"0.5 eV": 133, "0.75 eV": 75, "1 eV": 57, "1.25 eV": 51, "1.5 eV": 39, "2 eV": 30, "3 eV": 17, "5 eV": 6.5}, "plasmonic_quality_−ε1/ε2_at_633_nm": 0.54, "colour_CIELAB": {"L*": 87, "a*": 1, "b*": 3, "C*": 3}, "sunlight_absorbed_by_an_opaque_piece_percent": 27, "daylight_through_a_10_nm_film_percent": 14, "width_of_hyperbolic_range_eV": 0.0, "absorption_of_a_small_sphere_in_water_um2_per_um3": {"400 to 700 nm": 10, "700 to 1350 nm": 2.8}, "mean_interband_ε2_from_800_to_2500_nm": 65}, "ground_state": {"method": "r²SCAN", "program": "dft", "energy_above_hull_meV_per_atom": 71, "magnetic_order": "ferromagnetic"}, "notes_on_the_results": {"notes": ["The free electrons' plasma energy is 5.69 eV (5.5 across c and 6.0 along c). The mean ε₁ first rises through zero at 7.92 eV, but with an ε₂ of 3.6 that is too damped to count as a plasmon. With such a loss a zero counts only if its width is under a fifth of its energy, and this one's width is 3.45 eV. The mean ε has no plasmon up to 24 eV.", "The mean ε₂ of the transitions between bands is already over 1 at 0.3 eV, the lowest energy that is looked at, so no onset is given.", "The absorption of a small sphere of it in water has no strong, clear peak between 0.5 and 5 eV, but rises to 75 μm² per μm³ by 5 eV. The sphere's plasmon needs ε₁ near −3.5 and a small ε₂.", "From 7.76 eV to 7.98 eV, ε₁ is negative for one polarisation and positive for another. But to count as hyperbolic it has to be larger in size than ε₂ in both, and no such range is 0.05 eV wide. Within that stretch it comes nearest at 7.89 eV, where ε is −0.18 + 3.5i across c and 0.17 + 3.6i along c."]}, "run_times": {"this_property": ["r²SCAN single point with independent-particle optics (9 atoms, 1,029 k-points, 168 bands, k·p interpolation between the k-points, spin-polarised): 95 s on 16 vCPUs (AMD EPYC)."]}}